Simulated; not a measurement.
{"property": "migration barrier of a dopant or an impurity", "host": "TiN", "host_structure": "rock-salt", "guest": "V", "defect": "V on a site of Ti, paired with a vacancy of Ti", "definition": "The highest point of the lowest path that was found on which the guest can travel without end in at least one direction, counted from the defect's lowest form (a form is a relaxed local minimum). As for diffusion in equilibrium, the path needn't pass through that form, though a guest that starts there has to get out of it first. Only paths on which the vacancy stays within 4.3 Å of the guest's site count, so the path has any way that the vacancy needs round the guest as well as their exchange. At most one host atom may be on a site of another element, and it has to stay near the guest. It leaves out the energy to form the vacancy.", "method": "Plane-wave PAW DFT in our DFT code, on the host's r²SCAN lattice, with the supercell fixed and all atoms free. Forms were relaxed from many starts and joined by climbing-image elastic bands, in r²SCAN at 420 eV, in 128 sites with 2×2×2 k-points. In all it took 9 relaxations and 12 bands in r²SCAN. r²SCAN's barrier is from single points on the deciding structures, at 520 eV with 4×4×4 k-points. The moments were free, from one start in which none was reversed. There is no zero-point, thermal, spin–orbit or added dispersion term.", "known_errors": "r²SCAN missed 10 measured activation energies of solutes in Cu and Al by 0.23 eV on average (at worst 0.56 too low). No other host was checked. The search can miss a lower form or path. A second one, with other random starts and twice the effort, moved 3 of 97 barriers by over 0.1 eV. VASP, on the same structures, came within 0.02 eV of 18 r²SCAN barriers of closed-shell defects in hosts with a gap, on average, and 0.11 at worst.", "migration_barrier_eV": {"r2SCAN": 3.66}, "r2SCAN_barrier_is_for_travel": "in all three dimensions", "highest_hop_in_which_the_guest_moves": {"top_over_the_lowest_form_eV": {"r2SCAN": 3.41}, "top_over_its_own_lower_end_in_r2SCAN_as_relaxed_eV": 3.31}, "directions": {"about": "These are r²SCAN's as relaxed, and those by extent count from form A. Directions and planes are in the conventional cell, and stand for their equivalents, which together may span more dimensions than one path does. All but the lowest had a lighter search, and so are upper bounds.", "r2SCAN_barriers_by_extent_of_travel_eV": {"in all three dimensions": 3.67}}, "path": {"about": "Structures and energies here are r²SCAN's as relaxed, before the final single points, and energies count from form A. A letter stands for all of a form's copies by symmetry, and a hop may be taken either way. Up to five of the lowest forms are listed, with those on the path. Other atoms than those named may lie well off their sites.", "forms": {"A": {"r2SCAN_energy_eV": 0.0, "is": "V on a site of Ti, with a site of Ti empty 4.2 Å from its own. Nearest to the guest are 6 N at 2.10 to 2.12 Å."}, "B": {"r2SCAN_energy_eV": 0.13, "is": "V on a site of Ti, with a site of Ti empty 3.0 Å from its own. Nearest to the guest are 6 N at 2.08 to 2.16 Å."}}, "hops": [{"hop": 1, "between": ["B", "B"], "largest_moves": "Ti by 2.8 Å", "r2SCAN_energies_along_it_eV": [0.13, 0.91, 3.06, 3.67, 3.05, 0.9, 0.14], "is_the_highest": true}, {"hop": 2, "between": ["B", "B"], "largest_moves": "V by 2.9 Å", "r2SCAN_energies_along_it_eV": [0.13, 0.93, 2.86, 3.44, 2.85, 0.92, 0.14]}], "a_sequence_of_hops_that_repeats": [1, 2], "at_the_highest_saddle": "Nearest to the guest are 6 N at 2.02 to 2.32 Å and 1 Ti at 2.43 Å.", "r2SCAN_top_of_the_lowest_path_found_that_passes_through_A_as_relaxed_eV": 3.94}, "r2SCAN_as_relaxed_by_sites_in_the_supercell_eV": {"128": 3.67}, "structures": {"about": "The cells are the host's r²SCAN ones. The atoms are those within 4.5 Å of the guest, in Å from it, as r²SCAN relaxed them. The saddle needn't lie beside the lowest form.", "space_group": "Fm-3m (225)", "conventional_cell_ang": [[4.233, 0.0, 0.0], [0.0, 4.233, 0.0], [0.0, 0.0, 4.233]], "supercell_ang": [[0.0, 8.465, 8.465], [8.465, 0.0, 8.465], [8.465, 8.465, 0.0]], "lowest_form": ["V 0.00 0.00 0.00", "N 0.00 0.00 2.10", "N 0.00 0.00 -2.10", "N -2.12 0.00 0.05", "N 0.00 -2.12 0.05", "N 0.00 2.12 0.05", "N 2.12 0.00 0.05", "Ti 0.00 -2.10 -2.06", "Ti -2.10 0.00 -2.06", "Ti 0.00 2.10 -2.06", "Ti 2.10 0.00 -2.06", "Ti -2.10 -2.10 0.04", "Ti -2.10 2.11 0.04", "Ti 2.11 -2.10 0.04", "Ti 2.11 2.11 0.04", "Ti 0.00 2.05 2.20", "Ti 0.00 -2.05 2.21", "Ti -2.05 0.00 2.21", "Ti 2.05 0.00 2.20", "N -2.11 -2.11 -2.07", "N -2.11 2.12 -2.07", "N 2.12 -2.12 -2.07", "N 2.12 2.12 -2.07", "N -2.11 -2.11 2.16", "N -2.11 2.11 2.16", "N 2.11 -2.11 2.16", "N 2.11 2.11 2.16", "Ti 0.00 0.00 -4.22", "Ti -4.25 0.00 0.05", "Ti 0.00 -4.25 0.05", "Ti 0.00 4.25 0.05", "Ti 4.25 0.00 0.05"], "highest_saddle": ["V 0.00 0.00 0.00", "N 0.14 -2.01 -0.14", "N 0.13 0.15 2.01", "N -2.01 0.15 -0.14", "N 0.23 0.21 -2.18", "N 2.18 0.21 -0.23", "N -0.07 2.31 0.06", "Ti 1.19 1.76 -1.18", "Ti -1.97 -1.97 -0.15", "Ti 0.15 -1.97 1.97", "Ti -1.97 0.15 1.97", "Ti 2.25 0.21 1.92", "Ti -1.93 0.22 -2.25", "Ti 2.26 -1.93 -0.16", "Ti 0.15 -1.94 -2.25", "Ti 0.17 2.28 2.02", "Ti -2.03 2.29 -0.18", "Ti 2.41 0.01 -2.41", "N -1.97 -1.97 1.97", "N 2.26 -1.94 1.95", "N -1.95 -1.94 -2.26", "N -1.99 2.27 1.99", "N -2.03 2.27 -2.26", "N 2.25 2.27 2.03", "N 2.28 -2.00 -2.28", "Ti 0.16 -4.07 -0.16", "Ti 0.15 0.15 4.09", "Ti -4.09 0.16 -0.15", "N 2.45 2.29 -2.46", "Ti 0.15 0.22 -4.37", "Ti 4.37 0.22 -0.15", "Ti 0.16 4.39 -0.17"]}, "warnings_in_any_run_including_those_set_aside": {"cutoff_below_recommended": "The cutoff of 420 eV is below the recommended 500 eV.", "changed_orbitals": "An atom's p, d or f electrons moved to other orbitals or atoms between two SCF runs.", "neb_electronic_states": "The barrier may be based on energies from two different electronic states.", "neb_end_point": "The last end point has a residual force of 0.0573 eV/Å, so the barrier from this end point is underestimated.", "changed_spin": "The magnetic moment of an atom or the cell changed by 1.0 Bohr magnetons between two SCF runs.", "lost_moment": "An atom or the cell lost its initial magnetic moment."}, "run_times": ["a stretch of the search, which is many r²SCAN relaxations and elastic bands, in our DFT code, 5 runs (127 atoms): 1,153 to 6,377 s each on 16 vCPUs (AMD EPYC, Intel Xeon).", "r²SCAN single point, at the higher cutoff and on the finer mesh, in our DFT code, 4 runs (127 atoms): 805 to 1,350 s each on 16 vCPUs (AMD EPYC, Intel Xeon).", "r²SCAN single point, at the higher cutoff and on the finer mesh, in our DFT code, 2 runs (127 atoms): 496 to 538 s each on 32 vCPUs (AMD EPYC)."]}